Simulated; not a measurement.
{"formula": "K2Na4Be2O5", "space_group": "P4_2/mnm", "property": "point defect", "of": {"defect": "interstitial Be"}, "method": {"name": "HSE06 supercell at one k-point, with the atoms held where r²SCAN left them after a search in PBEsol, and corrected for its size", "program": "VASP 6.6.1, with our DFT code for the band gap and the permittivities, and pydefect 0.10.1 for the correction"}, "notes": ["Charges from +2 to 0 were calculated, in a supercell of 104 atoms whose images lie 11.8 Å apart. There, at one mean-value k-point, away from Γ, VASP relaxed eight defect structures with PBEsol, and then, with r²SCAN, the best at each charge that the defect held. A relaxation stops, often at its first step in the second functional, once it is predicted to gain under 4 meV more in the first or 8 meV in the second, and that gain is counted. One that runs out of steps may have up to 50 meV left. The size correction (after Kumagai and Oba) uses a static permittivity of 6.4 to 7.3 by axis.", "Each charge's spin was chosen at a k-point that splits degenerate levels, and in PBEsol unless another came close there, so a higher one may be the true one. Only its likeliest places were calculated, so a lower one may have been missed. Only the nearest neighbours are listed, so longer bonds may be left out.", "The remaining notes are on the crystal's structure and ground state.", "The gap in r²SCAN is typically 20 to 30% too narrow, by our tests."], "caution": "Some of these results are doubtful; see the notes after them.", "values": {"host_band_gap_eV": 4.14, "stable_charges": [2, 1, 0], "further_charges_may_be_stable": true, "transition_levels": [{"charges": "+2/+1", "above_valence_band_eV": 2.89, "below_conduction_band_eV": 1.25}, {"charges": "+1/0", "above_valence_band_eV": 3.88, "below_conduction_band_eV": 0.27}]}, "structure": {"cell": {"a": 5.923, "c": 9.948}, "sites": [["K", "4f", 0.32, 0.32, 0], ["Na", "4d", 0, 0.5, 0.25], ["Na", "4e", 0, 0, 0.2256], ["Be", "4g", 0.1873, 0.8127, 0], ["O", "2a", 0, 0, 0], ["O", "8j", 0.2257, 0.2257, 0.3619]], "relaxed_in": "r²SCAN", "starting_structure": "a calculated one from the Materials Project"}, "ground_state": {"method": "r²SCAN", "program": "our DFT code", "energy_above_hull_meV_per_atom": 0, "magnetic_order": "none"}, "notes_on_the_results": {"notes": ["VASP then ran HSE06 on three of the defect's structures and on the perfect cell, with the atoms held. Those are the states that were stable in r²SCAN or might become so, and the hybrid hasn't tested any other charge. The valence-band top is the perfect cell's highest level, moved by r²SCAN's step from its k-point to the true top, and the gap of 4.1 eV is HSE06's by our DFT code.", "As the Fermi level rises through the gap, the defect's charge goes from +2 to +1, then 0. (+2/+1) lies 2.89 eV above the valence-band top and 1.25 eV below the conduction-band bottom. (+1/0) lies 3.88 eV above the valence-band top and 0.27 eV below the conduction-band bottom. No negative state was found to be stable in the gap.", "Counting from the valence-band top, the study from r²SCAN's energies, in the same gap, has (+2/+1) at 2.92 eV; (+1/0) at 3.89 eV.", "At a charge of +2, it has 2 O at 1.44 Å, and one Na atom has moved 1.3 Å away from it. At a charge of +1, with one unpaired electron and 33% of the atoms' spin on one Be, it has 2 O at 1.51 Å. At a charge of 0, it has 2 O at 1.54 Å.", "No run was made at a negative charge, since the search stops where PBEsol shows no level of the defect's own for more electrons, so such a state isn't ruled out.", "HSE06 often makes so wide a gap too narrow, by a few tenths of an eV or, in the widest, by over 2 eV, so levels may lie further from one edge or both than is given, and one just inside the true gap may be missed."], "on_the_method": {"known_error": "This sort of defect wasn't checked systematically, but donors' levels deeper than 0.1 eV were 0.3 eV from measured ones on average, and anion vacancies' 0.5 eV."}}, "run_times": {"this_property": ["Our DFT code, r²SCAN single point (26 atoms, 36 k-points): 16 s on 4 vCPUs (Intel Xeon).", "Our DFT code, HSE06 single point with band energies (26 atoms, 18 k-points, bands at 1 k-point): 33 s on 16 vCPUs (AMD EPYC).", "Our DFT code, r²SCAN single point with band energies (26 atoms, 75 k-points, bands at 4 k-points): 12 s on 4 vCPUs (Intel Xeon).", "Our DFT code, r²SCAN DFPT Γ-point phonons, permittivity and Born charges with their ground state (26 atoms, 36 k-points, further k-points of its own for the field's response): 37 s on 16 vCPUs (AMD EPYC).", "pydefect, finite-size charge corrections, 10 runs: 2 to 3 s each on 4 vCPUs (AMD EPYC), summing to 25 s.", "Its runs, timed or not, include those on the perfect crystal, and the semilocal search for the defect's structures."]}}